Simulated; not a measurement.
{"material": "amorphous Ta₈₀Pb₂₀ oxide", "nominal_atomic_percent": {"O": 68.75, "Pb": 6.25, "Ta": 25.0}, "how_its_cells_were_made": "The learned potential PET-MAD-S 1.6 cooled 6 melts of about 96 atoms (starting temperature 4000 to 4500 K) at 87 to 98 K/ps, with its pressure corrected to DFT's, to 45% of their starting temperature, and then to 300 K in a few ps. VASP, in r²SCAN+rVV10 without spin, then relaxed each glass's atoms and volume at 0 K. Springs kept the hot anions from pairing. So fast a quench leaves more disorder than a real glass has, and the composition may really crystallise or unmix.", "cell": "Number 1 of 6. One cell's values scatter about the glass's.", "atoms_in_the_cell": {"O": 66, "Pb": 6, "Ta": 24}, "structure": {"method": "A learned potential's quench, last relaxed in r²SCAN+rVV10 by our DFT code.", "cubic_cell_side_angstrom": 11.242, "positions_angstrom": {"O": [[5.66, 0.12, 9.24], [4.37, 1.77, 6.74], [5.06, 2.43, 9.16], [3.98, 4.62, 5.8], [4.64, 0.85, 3.34], [8.03, 1.02, 0.17], [9.68, 10.95, 1.35], [0.93, 9.69, 1.0], [1.65, 4.99, 1.11], [4.98, 6.86, 3.03], [3.56, 10.27, 0.23], [9.46, 8.15, 4.66], [6.08, 6.25, 5.59], [7.15, 7.9, 1.77], [6.93, 4.72, 2.14], [3.8, 9.31, 2.9], [1.54, 3.85, 6.85], [0.69, 7.77, 10.52], [3.43, 7.75, 5.19], [7.27, 9.42, 10.8], [5.96, 10.27, 1.88], [10.51, 5.85, 2.47], [8.71, 0.63, 3.73], [0.78, 4.12, 3.95], [0.68, 0.83, 11.12], [10.35, 1.85, 9.34], [2.88, 5.3, 3.79], [4.0, 10.5, 7.67], [2.74, 2.1, 4.78], [8.13, 0.51, 6.36], [4.28, 3.66, 1.63], [1.5, 7.51, 2.92], [0.9, 10.35, 3.31], [5.25, 1.37, 0.44], [8.78, 6.84, 6.66], [8.51, 7.38, 9.42], [6.76, 3.34, 10.88], [0.78, 4.11, 9.54], [2.55, 0.9, 1.86], [8.63, 5.92, 0.62], [4.09, 4.82, 9.83], [7.78, 2.49, 8.56], [8.98, 3.19, 3.54], [0.84, 8.57, 5.33], [4.69, 7.65, 8.17], [5.63, 10.83, 5.59], [10.86, 0.26, 7.51], [0.34, 6.11, 6.32], [10.66, 8.69, 7.74], [10.92, 1.67, 2.4], [8.37, 5.73, 3.98], [6.63, 2.74, 5.32], [10.41, 10.16, 9.81], [9.45, 2.65, 6.4], [8.2, 0.11, 9.13], [1.73, 10.03, 9.36], [9.31, 3.31, 1.11], [2.85, 10.46, 5.18], [2.19, 1.31, 8.8], [9.49, 8.52, 0.12], [6.75, 8.6, 4.42], [7.04, 1.99, 2.36], [3.3, 7.6, 10.97], [2.43, 6.35, 8.53], [10.7, 6.23, 8.78], [6.0, 6.77, 10.56]], "Pb": [[2.76, 3.4, 11.11], [5.78, 3.88, 7.14], [6.25, 9.74, 7.56], [10.35, 8.56, 2.35], [9.66, 4.01, 10.09], [2.66, 8.66, 7.34]], "Ta": [[9.22, 1.23, 7.71], [7.82, 7.04, 5.09], [4.18, 0.56, 5.12], [0.8, 0.36, 1.73], [8.27, 2.03, 5.0], [4.03, 0.98, 8.41], [2.26, 3.8, 5.12], [1.02, 5.25, 8.12], [4.36, 6.25, 4.69], [4.42, 0.13, 1.55], [0.5, 0.47, 9.24], [2.09, 9.1, 10.93], [2.15, 9.1, 3.95], [5.8, 8.63, 2.83], [10.35, 7.98, 9.52], [8.85, 4.8, 2.28], [6.03, 3.25, 1.37], [10.61, 7.67, 6.16], [4.27, 6.62, 9.69], [7.66, 7.42, 11.14], [8.94, 1.5, 2.05], [1.17, 5.58, 2.72], [6.75, 1.62, 9.9], [8.79, 10.48, 10.85]]}}, "density": {"method": "The volume that VASP's r²SCAN+rVV10 gave after the learned potential's quench.", "known_error": "It was 4% from the measured density (root mean square) in 45 oxide glasses and dense films.", "g_per_cm3": 7.76}, "thermal_conductivity": {"method": "Calculated by the harmonic theory of Allen and Feldman, in r²SCAN+rVV10 without spin, by our plane-wave PAW DFT code. That relaxed the cell's atoms again at its volume, to 0.003 eV/Å, and found its force constants by perturbation theory, at 500 eV and Γ. They were interpolated to 4×4×4 wavevectors, with the long-ranged forces of the Born charges. A mode's diffusivity sums its couplings to the others by the heat flux, and we gave that sum's delta function a Gaussian's standard deviation of 1.1 meV, which is four spacings of the lower half of the modes. The modes have Bose–Einstein statistics, and the structure is frozen at every temperature. Anharmonicity, the long free paths of sound waves, any electrons' heat and a film's interfaces are left out.", "known_error": "It usually reads low, and it failed its check on films. For about 55 bulk oxide glasses at room temperature, it gave a median 0.8 of the measured value, and 0.65 to 1.1 for eight in ten. About a quarter of those were measured as diffusivities, which we multiplied by our own heat capacities. For 19 oxide and nitride films the median was 0.8 too, but that range was 0.5 to 1.6, and it predicted the changes between one laboratory's films no better than assuming none. In–Zn and In–Ga–Zn oxides read 0.45 to 0.75, and no oxide of Hf or Zr could be checked. Other temperatures are nearly unchecked, and the cold values can be much lower still, as Si₃N₄'s was at 100 K.", "at_300_k_w_per_m_k": 0.562, "along_x_y_and_z_at_300_k_w_per_m_k": [0.62, 0.487, 0.579], "by_temperature_w_per_m_k": {"100 K": 0.311, "150 K": 0.406, "200 K": 0.475, "250 K": 0.525, "300 K": 0.562, "400 K": 0.61, "500 K": 0.638, "600 K": 0.655}}, "dielectric_response": {"method": "Perturbation theory in r²SCAN+rVV10 by our DFT code, on a shifted 2×2×2 mesh, with the ions' part from the harmonic modes at Γ. One soft mode can dominate that part in a cell.", "known_error": "These weren't themselves checked against measurements. In 356 oxide cells both constants were a median 2% above those of a method in VASP, whose static constant erred by about 25% against measured oxides. That one was 1.6 to 1.8 times too high for five of nine films with much La or Zr, and only 0.4 to 0.6 of the four highest measured constants, those of Nb₂O₅, SrTa₂O₆, LaLuO₃ and a bismuth borate.", "electronic_dielectric_constant": 4.27, "static_dielectric_constant": 19.6, "mean_born_charges_e": {"O": -2.43, "Pb": 3.32, "Ta": 5.86}}, "run_times": ["r²SCAN+rVV10 relaxation, perturbation theory with a field and Allen–Feldman sums in our DFT code (96 atoms): 615 s on 16 vCPUs (AMD EPYC)."]}